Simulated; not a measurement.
{"formula": "Sr2RuTaO6", "space_group": "C2/m", "property": "orbital make-up of the electronic states", "method": {"name": "r²SCAN, with Löwdin's projections of the states", "program": "our DFT code", "known_error": "In our tests on 61 crystals, our DFT code and VASP agreed within 0.05 eV on a centre and 1 point on a share nine times in ten, but another choice of orbitals often changes a share by 10 to 60% of itself, and typically moves a centre by 0.1 eV, or by 0.3 for an early metal's d and 0.7 for a metal's p."}, "notes": ["Our DFT code projects the states on free atoms' orbitals, made orthogonal by Löwdin's method, and our own script averages over energy, so counts and shares are approximate.", "A shell's centre is the mean energy of the middle 80% of its filled states, over all its element's atoms, and its marks are the means around their 10% and 90% points. Its count includes its share of the bonds, so a formally empty shell has one too.", "What a shell has below the lowest energy that is counted, as in the 2s bands of N, O and F, is left out, so its count can be short.", "Energies are from the Fermi level, and states are counted down to −12 eV. A shell may have gaps between its marks, so its centre is a mean and needn't be a level. Weight in a distant band can pull a mark far out, and the centre too.", "Densities of states are of both spins, and are converged to about 5%, except beside narrow peaks and in dips. Those at the Fermi level are averaged over about 0.1 eV, so beside a steep edge they take in its tail.", "The rest of the states lies in shells that aren't named, such as most elements' outer s, or in no orbital, as between the atoms. Most metals' empty p shells aren't projected on, so their neighbours' counts and shares take in part of that weight.", "The empty d shell of Sr is projected on for the shares, and not for the counts.", "The d shell of Sr is wide enough to take in part of the neighbours' states, so its weight at the Fermi level can be too high.", "These states are calculated without spin–orbit coupling, which would split Ta 5d.", "The remaining notes are on the crystal's structure and ground state.", "Without a U, r²SCAN can turn an insulating oxide or halide with moments into a metal.", "The magnetic orders were compared without spin–orbit coupling, which is strong on Ru, and can change which is lowest.", "r²SCAN can give a metal moments that are too large, or that the real one lacks, and can choose the wrong order."], "structure": {"cell": {"a": 9.75, "b": 5.601, "c": 5.684, "beta": 125.83}, "sites": [["Sr", "4i", 0.252, 0, 0.7495], ["Ru", "2a", 0, 0, 0], ["Ta", "2d", 0, 0.5, 0.5], ["O", "4i", 0.2524, 0, 0.203], ["O", "8j", 0.0255, 0.2526, 0.2803]], "relaxed_in": "r²SCAN", "starting_structure": "a calculated one, made by putting other elements into a structure from the Materials Project or the Crystallography Open Database and relaxing it with the learned potential PET-OMat"}, "values": {"filled_shells": {"Ru 4d": {"electrons_per_atom": 6.2, "centre_eV": -3.04, "lower_mark_eV": -7.1, "upper_mark_eV": -0.3}, "Ta 5d": {"electrons_per_atom": 2.5, "centre_eV": -6.07, "lower_mark_eV": -7.5, "upper_mark_eV": -2.5}, "O 2p": {"electrons_per_atom": 5.1, "centre_eV": -4.87, "lower_mark_eV": -7.1, "upper_mark_eV": -2.9}}, "states_at_the_fermi_level_per_eV_per_atom": 0.27, "mean_states_per_eV_per_atom_in_ranges_from_the_fermi_level": {"−1.5 to 0 eV": 0.31, "−0.3 to 0 eV": 0.28, "0 to 0.3 eV": 0.27, "0 to 1.5 eV": 0.067}, "shares_at_the_fermi_level_percent": {"Ru 4d": 70, "O 2p": 25, "Ta 5d": 2, "Sr 4d": 2, "the rest": 1}, "states_at_the_fermi_level_per_eV_per_atom_of_its_element": {"Sr 4d": 0.022, "Ru 4d": 1.9, "Ta 5d": 0.053, "O 2p": 0.11}}, "ground_state": {"method": "r²SCAN", "program": "our DFT code", "energy_above_hull_meV_per_atom": 15, "magnetic_order": "ferromagnetic"}, "notes_on_the_results": {"notes": ["Within 1.5 eV of the Fermi level the density of states, per eV and atom and averaged over about 0.1 eV, is highest (0.48) at −0.80 eV. It stays above half of that from −1.23 to +0.23 eV. Unaveraged, it is under 0.002, as in a gap or a very light band, from about +0.43 to +1.58 eV."]}, "run_times": {"this_property": ["Our DFT code, r²SCAN single point with density of states, 2 runs (10 atoms, 8×8×8 k-mesh, 15×15×15 k-mesh for the density of states, spin-polarised): 93 to 94 s each on 16 vCPUs (AMD EPYC).", "Of these, the runs added for the analysis of the shells (methods run: r²SCAN) used 25 vCPU-minutes.", "Of these, the runs added for the analysis of the Fermi level (methods run: r²SCAN) used 25 vCPU-minutes.", "A calculation may also rest on runs that weren't added for it."]}}